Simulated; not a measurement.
{"material": "amorphous Si₉₅B₅ oxynitride with 80% N", "family": "silicate glasses and oxynitrides", "design": {"base": "Si", "second": "B", "second_percent": 5, "third": null, "third_percent": 0, "fourth": null, "fourth_percent": 0, "nitrogen": 80}, "nominal_atomic_percent": {"B": 2.07, "N": 46.81, "O": 11.7, "Si": 39.41}, "method": "One cell of this glass, which learned potentials quenched from the melt and DFT then relaxed. One cell's values scatter about the glass's. Springs kept the hot anions from pairing. So fast a quench leaves more disorder than a real glass has, and the composition may really crystallise or unmix. VASP then calculated the cells in r²SCAN+rVV10 at one k-point, without spin. A cell counts as relaxed if no force is over 0.15 eV/Å. A learned potential proposes how the ions follow a strain or a field, and directions in which it slides are pinned. That can leave one cell's modulus a fifth too high. The moduli are Voigt's averages, an upper bound. Neighbours are counted within 1.32 times the cation's usual distance to its three nearest anions, and their means are over the cations. The mean bond length averages each kind of bond's median. The formation energy is from the elements' crystals and molecules, whose runs had their own cutoff and k-meshes, with no correction. The electrons' responses are plain r²SCAN's. The spectrum is of independent electrons on a finer mesh, with the empty bands raised by HSE06's shift. Tauc's line is fitted where α is 30,000 to 200,000 per cm, and no gap is given where it ends well below the cells' lowest transitions. The index is at 633 nm, from ε∞ in a finite field, with that spectrum's dispersion.", "check_against_measurements": {"summary": "Against measurements on dense films and bulk glasses of oxides and oxynitrides, this method's mean error, and its root-mean-square error in a change, were: density 1% low and 5% (45 cases); Young's modulus 18% low and 21% (29 cases); index 1% high and 3% (34 cases); dielectric constant κ 3% low and 37% (76 cases); Tauc gap 13% low and 23% (31 cases, and 1 with no value). Over amorphous materials of all sorts, they were 1% high and 2% for 50 bond lengths, and 1% high and 13% for 53 coordination numbers. No formation energy or thermal conductivity was compared.", "properties": {"density": {"bar": "met", "least_change_taken_as_resolved": "12%"}, "Young's modulus": {"bar": "missed, with an error in a change of 21% (23% among films), against a bar of 11% and 64% for predicting no change", "least_change_taken_as_resolved": "26%"}, "refractive index": {"bar": "missed, with an error in a change of 4.1% among films, against a bar of 3.5% and 19% for predicting no change", "least_change_taken_as_resolved": "7%"}, "dielectric constant κ": {"bar": "missed, with an error in a change of 37% (45% among films), against a bar of 15% and 90% for predicting no change", "least_change_taken_as_resolved": "57%"}, "Tauc gap": {"bar": "missed, with an error in a change of 23%, against a bar of 9% and 39% for predicting no change", "least_change_taken_as_resolved": "26%"}, "mean bond length": {"bar": "missed, with an error in a change of 2.7% among films, against a bar of 2% and 22% for predicting no change", "least_change_taken_as_resolved": "4%"}, "mean coordination number": {"bar": "missed, with an error in a change of 13% (15% among films), against a bar of 10% and 69% for predicting no change", "least_change_taken_as_resolved": "17%"}}}, "caution": "Some of these results are doubtful; see the notes after them.", "atoms_in_the_cell": {"B": 2, "N": 46, "O": 12, "Si": 39}, "density_g_per_cm3": 2.93, "youngs_modulus_gpa": 226.473, "mean_coordination": 3.976, "mean_bond_length_angstrom": 1.716, "formation_energy_ev_per_atom": -1.39, "bulk_modulus_gpa": 152.898, "shear_modulus_gpa": 90.363, "failures": [], "structure_from_the_learned_potential": {"cubic_cell_side_angstrom": 10.353, "positions_angstrom": {"B": [[0.684, 9.152, 2.65], [2.406, 5.884, 9.236]], "N": [[5.593, 1.924, 7.856], [1.111, 8.52, 1.404], [5.062, 8.225, 9.318], [1.709, 2.968, 1.445], [7.973, 1.602, 9.298], [1.701, 9.421, 8.991], [8.494, 4.915, 2.363], [3.249, 0.491, 6.959], [0.982, 9.571, 6.292], [7.344, 1.752, 1.734], [0.504, 5.547, 1.156], [6.887, 6.192, 4.528], [4.349, 2.394, 1.621], [8.387, 5.334, 9.76], [8.919, 7.483, 1.1], [5.461, 4.266, 5.848], [4.572, 1.661, 4.778], [1.046, 6.847, 5.859], [5.393, 0.516, 10.151], [1.706, 4.577, 9.345], [0.593, 0.617, 0.256], [3.889, 6.342, 5.107], [4.74, 8.222, 1.464], [1.599, 1.716, 5.244], [9.834, 2.308, 2.744], [3.118, 10.215, 1.269], [8.383, 10.083, 3.243], [2.742, 6.744, 10.337], [6.298, 7.2, 6.7], [3.685, 3.326, 7.577], [0.73, 0.239, 2.834], [8.79, 8.342, 5.559], [3.084, 3.852, 4.052], [7.249, 9.424, 0.654], [9.757, 3.019, 10.328], [6.672, 3.629, 0.459], [3.702, 9.746, 4.132], [5.85, 3.83, 3.246], [1.272, 4.182, 6.523], [2.924, 5.935, 7.853], [9.302, 0.746, 5.272], [0.064, 1.227, 7.896], [0.34, 4.453, 4.342], [8.919, 5.79, 6.607], [2.652, 7.194, 2.808], [6.574, 4.632, 8.2]], "O": [[3.165, 1.586, 9.491], [9.121, 3.561, 7.685], [6.512, 10.006, 5.181], [5.791, 0.026, 2.706], [0.368, 8.407, 3.757], [3.234, 8.268, 6.85], [7.581, 7.644, 8.962], [3.587, 5.032, 2.065], [8.194, 3.701, 4.457], [9.347, 9.296, 9.228], [6.646, 9.813, 7.947], [5.415, 5.847, 0.096]], "Si": [[1.593, 3.432, 5.006], [3.3, 5.804, 3.541], [0.657, 1.575, 1.656], [4.421, 7.127, 0.126], [0.142, 5.352, 5.888], [3.517, 8.875, 2.528], [0.821, 4.04, 0.355], [5.443, 3.595, 7.43], [2.367, 4.305, 7.787], [6.309, 8.201, 8.132], [3.104, 0.771, 5.218], [7.836, 6.94, 5.84], [5.598, 9.234, 0.287], [8.381, 8.388, 10.218], [8.124, 9.816, 4.921], [9.652, 0.839, 3.581], [3.142, 3.453, 2.203], [9.431, 3.833, 3.376], [4.823, 3.338, 4.561], [6.498, 0.856, 8.808], [9.395, 2.35, 8.696], [0.196, 10.325, 9.083], [5.533, 6.027, 5.625], [1.649, 6.875, 1.357], [3.871, 1.695, 8.006], [2.332, 9.469, 7.419], [2.733, 6.814, 6.4], [1.781, 9.704, 0.357], [6.672, 5.006, 9.877], [8.036, 2.563, 0.388], [9.112, 5.885, 0.991], [7.268, 4.788, 3.621], [7.296, 0.08, 2.018], [3.986, 1.138, 0.49], [5.278, 0.158, 4.226], [8.313, 4.942, 8.039], [6.0, 2.876, 1.809], [0.226, 8.303, 5.377], [0.352, 0.827, 6.226]]}}, "structure_relaxed_by_dft": {"cubic_cell_side_angstrom": 10.345, "positions_angstrom": {"B": [[0.751, 9.189, 2.748], [2.39, 5.853, 9.241]], "N": [[5.594, 1.93, 7.827], [1.428, 8.573, 1.573], [5.041, 8.191, 9.31], [1.73, 2.923, 1.436], [7.964, 1.602, 9.262], [1.684, 9.432, 8.994], [8.5, 5.023, 2.363], [3.224, 0.498, 6.941], [0.952, 9.577, 6.318], [7.343, 1.699, 1.699], [0.527, 5.481, 1.2], [6.858, 6.209, 4.521], [4.393, 2.402, 1.588], [8.376, 5.361, 9.77], [9.266, 7.566, 0.9], [5.496, 4.241, 5.834], [4.562, 1.619, 4.751], [1.033, 6.848, 5.906], [5.406, 0.493, 10.109], [1.701, 4.535, 9.338], [0.534, 0.577, 0.294], [3.865, 6.275, 5.146], [4.608, 8.217, 1.444], [1.569, 1.712, 5.231], [9.825, 2.347, 2.746], [3.128, 10.319, 1.243], [8.374, 10.084, 3.255], [2.709, 6.703, 10.344], [6.279, 7.182, 6.705], [3.685, 3.337, 7.526], [0.702, 0.267, 2.874], [8.769, 8.343, 5.564], [3.101, 3.798, 4.057], [7.219, 9.299, 0.703], [9.748, 3.014, 10.308], [6.72, 3.633, 0.488], [3.602, 9.742, 4.077], [5.875, 3.806, 3.251], [1.252, 4.164, 6.521], [2.911, 5.922, 7.862], [9.254, 0.764, 5.296], [0.093, 1.275, 7.9], [0.376, 4.488, 4.32], [8.9, 5.802, 6.6], [2.617, 7.063, 2.889], [6.555, 4.644, 8.215]], "O": [[3.186, 1.633, 9.452], [9.101, 3.596, 7.689], [6.46, 9.936, 5.136], [5.769, 10.333, 2.674], [0.382, 8.418, 3.808], [3.223, 8.269, 6.854], [7.575, 7.634, 8.947], [3.588, 4.979, 2.063], [8.219, 3.751, 4.434], [9.269, 9.379, 9.114], [6.625, 9.79, 7.919], [5.403, 5.831, 0.123]], "Si": [[1.589, 3.423, 5.002], [3.284, 5.702, 3.578], [0.654, 1.568, 1.68], [4.38, 7.099, 0.125], [0.138, 5.352, 5.889], [3.298, 8.826, 2.462], [0.832, 4.0, 0.361], [5.446, 3.601, 7.416], [2.356, 4.296, 7.776], [6.284, 8.181, 8.131], [3.07, 0.754, 5.189], [7.808, 6.946, 5.835], [5.548, 9.205, 0.303], [8.412, 8.416, 10.149], [8.087, 9.81, 4.923], [9.607, 0.884, 3.603], [3.165, 3.407, 2.191], [9.45, 3.905, 3.341], [4.851, 3.292, 4.562], [6.49, 0.848, 8.769], [9.382, 2.373, 8.677], [0.184, 0.0, 9.073], [5.517, 6.01, 5.632], [1.67, 6.806, 1.418], [3.871, 1.705, 7.959], [2.318, 9.47, 7.415], [2.733, 6.804, 6.408], [1.819, 9.758, 0.349], [6.67, 5.002, 9.896], [8.045, 2.534, 0.377], [9.169, 5.941, 0.958], [7.264, 4.819, 3.606], [7.284, 0.03, 2.022], [4.016, 1.17, 0.449], [5.212, 0.094, 4.177], [8.292, 4.978, 8.043], [6.032, 2.86, 1.812], [0.209, 8.298, 5.424], [0.333, 0.844, 6.232]]}}, "notes_on_the_results": {"known_limit": "Over the 6 cells of amorphous Si₉₅B₅ oxynitride with 80% N, 2 of the 12 B atoms have only two neighbours. The learned potential's fast quench often leaves such atoms, so boron's coordination here, and the properties that depend on it, needn't be a real glass's."}, "run_times": ["melt and quench on the learned potential PET-MAD-S 1.6 (with VASP's single points, to correct its pressure), 6 runs (99 to 101 atoms): 3,692 to 7,704 s each on 4 vCPUs (Intel Xeon).", "r²SCAN+rVV10 relaxation in VASP, 6 runs (99 to 101 atoms): 167 to 698 s each on 16 vCPUs (AMD EPYC, Intel Xeon).", "r²SCAN response to a field in VASP, 4 runs (99 to 101 atoms): 848 to 952 s each on 16 vCPUs (AMD EPYC).", "r²SCAN+rVV10 force constants in VASP, 4 runs (99 to 101 atoms): 463 to 777 s each on 16 vCPUs (AMD EPYC, Intel Xeon).", "r²SCAN+rVV10 elastic constants in VASP, 6 runs (99 to 101 atoms): 443 to 1,019 s each on 16 vCPUs (AMD EPYC, Intel Xeon).", "HSE06 levels in VASP, 4 runs (99 to 101 atoms): 110 to 166 s each on 16 vCPUs (AMD EPYC).", "r²SCAN optical spectrum in VASP, 4 runs (99 to 101 atoms): 214 to 507 s each on 16 vCPUs (AMD EPYC, Intel Xeon)."]}